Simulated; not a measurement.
{"material": "amorphous Hf₀.₉Al₀.₁O₁.₁₉N₀.₅₁ on monolayer MoS₂", "family": "amorphous insulators on monolayer channels", "design": {"channel": "MoS2", "host": "Hf", "guest": "Al", "share": 0.1, "nitrogen": 0.3}, "what": "one periodic stack of amorphous Hf₀.₉Al₀.₁O₁.₁₉N₀.₅₁ and monolayer MoS₂, with two interfaces", "formula": "Al4Hf37Mo12H8N22O51S24", "method": "A stack is periodic, with one perfect trigonal prismatic sheet of 12 formula units between the two faces of a film of the insulator. The film was melted and quenched alone by the learned potential PET-MAD, with every mass set to 25 u, and four hydrogens on each face, which extra anions balance (two H₂O in an oxide). Restraints kept it within 21 Å, the anions apart, and each hydrogen on an anion near its face. That potential, with D3's dispersion, laid the sheet on the film and set the stack's height. Then r²SCAN+rVV10 relaxed its atoms for up to about eight steps at Γ, and r²SCAN at one other k-point lined up the sheet and the film's middle by the potentials at their atoms. The insulator's edges are medians over 6 cells of the glass alone, which PET-MAD quenched and r²SCAN relaxed. They are from PBE0 with 1/ε∞ of exact exchange, in one snapshot of PET-MAD's zero-point and 300 K vibrations. The sheet is cut from the 2H crystal, as r²SCAN+rVV10 relaxes that. Its edges are the free sheet's in HSE06, each moved as spin–orbit coupling moves r²SCAN's. The code is our DFT code, but for the crystal, the spin–orbit shifts and the glass's ε∞, which are VASP's.", "check_against_measurements": {"summary": "This method failed its check, against 20 barriers for holes by photoemission on MoS₂ and WS₂ of one or more layers. A change of insulator was 1.31 eV off (root mean square), where 0.5 was allowed and predicting no change gives 1.28. The values were 1.0 eV off, and the worst, one each of TiO₂ and ZnO, 2.5 eV. Three changes of channel on silica were 0.95 eV off, against 0.57. Six conduction edges by internal photoemission were from 0.4 eV too low to 1.4 eV too high. These figures are from before hydrogen was tethered to the anions in the melt. The channel's gap, which the barrier for electrons subtracts, is unchecked, as are the density, the permittivity and the bonds.", "properties": {}}, "caveats": ["The barriers rest on the dipoles of the film's faces, which the potential and the assumed amount of hydrogen set, and the standard errors leave that out. The potential feels no long-range field, and nothing keeps a film unpolarised. So a stack's barriers are for the film's middle, between faces whose own can differ by 2 eV. An insulator that is grown on a sheet may meet it quite differently, and its screening of the sheet's gap isn't included.", "A stack has a gap if r²SCAN gives it over 0.3 eV at its one k-point. The others are averaged in, and the mean is unsound if they are the majority.", "By our own rule, a cell is partly crystallised if its cations' strongest Bragg peak is over half a perfect crystal's. Glassy ones have 0.15 to 0.4 of it, and some lie between.", "The hybrid's gaps of these glasses can miss those of real films by about 2 eV either way. Silica's is 9.9 eV against a measured 8.9 (Afanas'ev and Stesmans, 2000).", "The quick quench leaves defects in some films, such as molecules of water, or silicon with under four anions."], "against_photoemission": "This very pair wasn't compared. In the check's HfO₂ on multilayer MoS₂, the barrier for holes is 0.19 eV above the median of 2 series of measurements (whose values span 0.2 eV). Nitrogen moves the valence edge, and this design may miss by another amount.", "this_stack": {"electron_barrier_ev": 1.825, "hole_barrier_ev": 0.467, "r2scan_gap_at_one_k_point_ev": 1.672}, "mean_of_all_stacks": {"electron_barrier_ev": 1.854, "hole_barrier_ev": 0.437, "percent_with_a_gap": 100.0}, "partly_crystallised": false, "strongest_bragg_peak_of_the_cations": 0.253, "closest_pair_across_without_hydrogen": {"atoms": "S–O", "angstrom": 2.86}, "hydrogens_on_no_anion": 0, "oxygens_with_two_or_more_hydrogens": 1, "quench_ps": 13.8, "structure_from_learned_potential": {"lattice_angstrom": [[11.0, 0.0, 0.0], [-5.5, 9.526, 0.0], [0.0, 0.0, 23.615]], "sites_fractional": [["Mo", 0.1472, 0.6321, 0.0548], ["S", 0.8155, 0.3001, 0.9899], ["S", 0.8144, 0.301, 0.1222], ["Mo", 0.3142, 0.966, 0.0534], ["S", 0.9809, 0.63, 0.9881], ["S", 0.9815, 0.6343, 0.1201], ["Mo", 0.1466, 0.133, 0.0544], ["S", 0.8118, 0.7996, 0.9885], ["S", 0.8168, 0.7982, 0.1195], ["Mo", 0.314, 0.466, 0.0562], ["S", 0.9798, 0.1342, 0.9897], ["S", 0.9816, 0.133, 0.1214], ["Mo", 0.4811, 0.7992, 0.0556], ["S", 0.1474, 0.465, 0.99], ["S", 0.1477, 0.4678, 0.1218], ["Mo", 0.4822, 0.2998, 0.0554], ["S", 0.1475, 0.9678, 0.9874], ["S", 0.1439, 0.9635, 0.1176], ["Mo", 0.6475, 0.6324, 0.0551], ["S", 0.3154, 0.3008, 0.9897], ["S", 0.3139, 0.2978, 0.1214], ["Mo", 0.8146, 0.9664, 0.0554], ["S", 0.4802, 0.6311, 0.9904], ["S", 0.482, 0.6339, 0.1218], ["Mo", 0.6489, 0.1346, 0.0555], ["S", 0.3148, 0.7974, 0.989], ["S", 0.3131, 0.8006, 0.1204], ["Mo", 0.8149, 0.4663, 0.0553], ["S", 0.4834, 0.1346, 0.9889], ["S", 0.48, 0.1314, 0.1199], ["Mo", 0.9798, 0.7977, 0.0525], ["S", 0.6484, 0.4664, 0.9894], ["S", 0.6483, 0.4674, 0.1211], ["Mo", 0.9807, 0.3002, 0.0562], ["S", 0.6488, 0.9677, 0.9907], ["S", 0.6474, 0.9673, 0.1214], ["Hf", 0.6179, 0.7489, 0.4079], ["O", 0.7631, 0.2017, 0.4666], ["O", 0.1195, 0.1131, 0.4006], ["Hf", 0.3398, 0.7342, 0.6951], ["Hf", 0.4171, 0.112, 0.2768], ["N", 0.9801, 0.7606, 0.3561], ["O", 0.3672, 0.0959, 0.6658], ["O", 0.6206, 0.5723, 0.3742], ["N", 0.3805, 0.2446, 0.3305], ["O", 0.0794, 0.1941, 0.5563], ["O", 0.181, 0.1275, 0.8109], ["Hf", 0.7832, 0.3818, 0.5127], ["O", 0.4123, 0.6072, 0.4013], ["Hf", 0.9122, 0.8141, 0.281], ["O", 0.2164, 0.6454, 0.4956], ["O", 0.471, 0.8541, 0.5507], ["Hf", 0.9819, 0.7139, 0.7411], ["Hf", 0.0911, 0.4913, 0.7711], ["Hf", 0.8282, 0.7867, 0.5245], ["O", 0.2885, 0.555, 0.7328], ["N", 0.9001, 0.5089, 0.7798], ["Hf", 0.3514, 0.7994, 0.8453], ["N", 0.5822, 0.2942, 0.2446], ["Hf", 0.517, 0.461, 0.515], ["Hf", 0.0637, 0.6753, 0.4603], ["O", 0.3129, 0.4392, 0.856], ["Hf", 0.735, 0.5868, 0.6408], ["Hf", 0.5609, 0.4434, 0.2899], ["O", 0.2033, 0.6004, 0.8397], ["N", 0.9067, 0.3159, 0.5699], ["Hf", 0.7425, 0.9881, 0.3098], ["Hf", 0.2368, 0.1259, 0.7212], ["O", 0.0831, 0.1267, 0.6684], ["O", 0.7316, 0.778, 0.6036], ["N", 0.4442, 0.0648, 0.4369], ["Hf", 0.8019, 0.5649, 0.3792], ["N", 0.3544, 0.2601, 0.4755], ["Hf", 0.3597, 0.5969, 0.3135], ["N", 0.7586, 0.878, 0.2391], ["O", 0.6383, 0.2027, 0.6599], ["Hf", 0.0174, 0.5171, 0.6107], ["Hf", 0.9256, 0.9179, 0.653], ["O", 0.293, 0.9035, 0.3259], ["Hf", 0.1201, 0.7091, 0.3078], ["O", 0.6245, 0.6717, 0.4896], ["Hf", 0.2373, 0.5066, 0.4437], ["Hf", 0.9914, 0.2408, 0.6324], ["O", 0.6569, 0.2116, 0.7692], ["O", 0.5089, 0.7932, 0.8786], ["N", 0.6794, 0.474, 0.5659], ["N", 0.8895, 0.9595, 0.4786], ["O", 0.2164, 0.7307, 0.6127], ["O", 0.0438, 0.33, 0.4501], ["Al", 0.2532, 0.2189, 0.5497], ["O", 0.1466, 0.8937, 0.459], ["N", 0.9933, 0.8496, 0.5843], ["Hf", 0.6237, 0.89, 0.6128], ["Hf", 0.3432, 0.4561, 0.6633], ["O", 0.1568, 0.6254, 0.3919], ["Hf", 0.4833, 0.2608, 0.411], ["N", 0.2937, 0.0706, 0.5589], ["Hf", 0.4644, 0.9336, 0.3678], ["O", 0.7301, 0.0218, 0.5461], ["Al", 0.2245, 0.3046, 0.7995], ["O", 0.5032, 0.9272, 0.6665], ["Hf", 0.5028, 0.065, 0.7264], ["Hf", 0.3293, 0.6427, 0.5675], ["Hf", 0.1882, 0.9052, 0.6122], ["O", 0.968, 0.5754, 0.5349], ["N", 0.5402, 0.8082, 0.3308], ["O", 0.3365, 0.0454, 0.7702], ["O", 0.8087, 0.8815, 0.362], ["O", 0.5957, 0.2033, 0.5436], ["O", 0.4355, 0.5097, 0.2636], ["N", 0.5856, 0.0805, 0.3109], ["O", 0.101, 0.9055, 0.689], ["O", 0.0756, 0.3186, 0.7967], ["Hf", 0.9882, 0.9161, 0.4143], ["Hf", 0.7698, 0.3627, 0.7125], ["O", 0.3508, 0.5122, 0.5118], ["O", 0.6415, 0.4147, 0.4574], ["O", 0.2808, 0.0265, 0.2176], ["N", 0.8658, 0.2055, 0.3226], ["O", 0.6657, 0.3587, 0.3533], ["O", 0.6106, 0.4156, 0.6826], ["Al", 0.298, 0.0532, 0.4822], ["N", 0.1842, 0.4048, 0.3495], ["O", 0.0504, 0.7786, 0.2446], ["O", 0.4257, 0.8602, 0.7661], ["N", 0.3938, 0.3581, 0.5943], ["O", 0.7585, 0.6052, 0.2847], ["Hf", 0.1757, 0.2136, 0.3312], ["O", 0.578, 0.9058, 0.4354], ["O", 0.9007, 0.4795, 0.4312], ["N", 0.8942, 0.5592, 0.6622], ["Hf", 0.9146, 0.1633, 0.5043], ["N", 0.32, 0.3301, 0.7318], ["N", 0.179, 0.4601, 0.621], ["O", 0.0536, 0.8365, 0.8053], ["O", 0.1484, 0.6863, 0.7247], ["Al", 0.2092, 0.9837, 0.8271], ["O", 0.8768, 0.7005, 0.4564], ["O", 0.9281, 0.4903, 0.317], ["O", 0.9536, 0.3573, 0.6919], ["O", 0.8205, 0.032, 0.6491], ["N", 0.0293, 0.0453, 0.2823], ["Hf", 0.5793, 0.0338, 0.4985], ["O", 0.2398, 0.6461, 0.2714], ["N", 0.4582, 0.6728, 0.6373], ["O", 0.2923, 0.9267, 0.8737], ["Hf", 0.9879, 0.3755, 0.3695], ["Hf", 0.5147, 0.2534, 0.6107], ["Hf", 0.7395, 0.2902, 0.2901], ["O", 0.827, 0.751, 0.7052], ["H", 0.8082, 0.9357, 0.2041], ["H", 0.0451, 0.0732, 0.2402], ["H", 0.6647, 0.7971, 0.2257], ["H", 0.1947, 0.9361, 0.2223], ["H", 0.862, 0.4876, 0.8201], ["H", 0.4125, 0.4962, 0.8626], ["H", 0.5797, 0.8496, 0.9059], ["H", 0.2719, 0.5055, 0.8544]]}, "structure_after_r2scan": {"lattice_angstrom": [[11.0, 0.0, 0.0], [-5.5, 9.526, 0.0], [0.0, 0.0, 23.615]], "sites_fractional": [["Mo", 0.1367, 0.5959, 0.0519], ["S", 0.804, 0.2631, 0.9867], ["S", 0.8038, 0.2643, 0.1196], ["Mo", 0.3038, 0.93, 0.0515], ["S", 0.9699, 0.5947, 0.9853], ["S", 0.971, 0.5972, 0.118], ["Mo", 0.1371, 0.0961, 0.0524], ["S", 0.8027, 0.7635, 0.9855], ["S", 0.8051, 0.7611, 0.1177], ["Mo", 0.3035, 0.4295, 0.0526], ["S", 0.9703, 0.0969, 0.9867], ["S", 0.9712, 0.0962, 0.1191], ["Mo", 0.4699, 0.7626, 0.052], ["S", 0.1364, 0.4282, 0.9863], ["S", 0.1375, 0.4308, 0.1188], ["Mo", 0.4704, 0.2631, 0.0529], ["S", 0.1371, 0.9308, 0.9853], ["S", 0.135, 0.9268, 0.1166], ["Mo", 0.6365, 0.5962, 0.0519], ["S", 0.304, 0.2629, 0.9864], ["S", 0.3035, 0.2631, 0.119], ["Mo", 0.8044, 0.9297, 0.0528], ["S", 0.4693, 0.5954, 0.9861], ["S", 0.4706, 0.5968, 0.1185], ["Mo", 0.6371, 0.0978, 0.053], ["S", 0.3039, 0.7627, 0.9856], ["S", 0.3031, 0.7632, 0.118], ["Mo", 0.8038, 0.4301, 0.0524], ["S", 0.4717, 0.0981, 0.9864], ["S", 0.4692, 0.0954, 0.1187], ["Mo", 0.9702, 0.762, 0.0508], ["S", 0.6366, 0.4291, 0.9862], ["S", 0.6373, 0.4311, 0.1183], ["Mo", 0.9703, 0.2632, 0.0531], ["S", 0.6385, 0.9317, 0.9875], ["S", 0.6357, 0.9293, 0.1183], ["Hf", 0.622, 0.7619, 0.408], ["O", 0.7694, 0.2143, 0.4678], ["O", 0.1247, 0.1254, 0.3979], ["Hf", 0.344, 0.744, 0.6971], ["Hf", 0.4174, 0.1231, 0.2761], ["N", 0.9824, 0.7692, 0.358], ["O", 0.3692, 0.1058, 0.6673], ["O", 0.6201, 0.5812, 0.3753], ["N", 0.383, 0.2538, 0.3307], ["O", 0.083, 0.2071, 0.5577], ["O", 0.1838, 0.137, 0.8125], ["Hf", 0.7889, 0.3932, 0.5144], ["O", 0.4148, 0.6268, 0.4019], ["Hf", 0.9084, 0.8178, 0.2836], ["O", 0.2191, 0.6551, 0.4969], ["O", 0.4762, 0.8676, 0.5517], ["Hf", 0.9851, 0.7235, 0.7418], ["Hf", 0.0949, 0.5019, 0.772], ["Hf", 0.8338, 0.8011, 0.5254], ["O", 0.2944, 0.5671, 0.7352], ["N", 0.9038, 0.5194, 0.7806], ["Hf", 0.3529, 0.807, 0.8477], ["N", 0.5843, 0.3052, 0.2447], ["Hf", 0.5232, 0.474, 0.5155], ["Hf", 0.0674, 0.6862, 0.4618], ["O", 0.3241, 0.4493, 0.8565], ["Hf", 0.7344, 0.5959, 0.6425], ["Hf", 0.5611, 0.4525, 0.2915], ["O", 0.1999, 0.6142, 0.8408], ["N", 0.9095, 0.3289, 0.5717], ["Hf", 0.7621, 0.0025, 0.3094], ["Hf", 0.2375, 0.1343, 0.7224], ["O", 0.0855, 0.1361, 0.6688], ["O", 0.7367, 0.7895, 0.6047], ["N", 0.4492, 0.0759, 0.4372], ["Hf", 0.8029, 0.5734, 0.3822], ["N", 0.3582, 0.2707, 0.4764], ["Hf", 0.3658, 0.6103, 0.3141], ["N", 0.755, 0.8782, 0.2382], ["O", 0.6404, 0.213, 0.6609], ["Hf", 0.021, 0.5303, 0.6126], ["Hf", 0.9285, 0.9283, 0.6539], ["O", 0.2996, 0.9142, 0.324], ["Hf", 0.1223, 0.7197, 0.3091], ["O", 0.629, 0.6849, 0.4904], ["Hf", 0.2422, 0.5175, 0.4448], ["Hf", 0.9933, 0.2519, 0.6336], ["O", 0.6587, 0.2213, 0.7704], ["O", 0.505, 0.7812, 0.8769], ["N", 0.6829, 0.4841, 0.5669], ["N", 0.8971, 0.9732, 0.479], ["O", 0.2209, 0.7435, 0.6126], ["O", 0.0484, 0.3413, 0.4511], ["Al", 0.2573, 0.2326, 0.5502], ["O", 0.1526, 0.9056, 0.4605], ["N", 0.9997, 0.8664, 0.5848], ["Hf", 0.6288, 0.9023, 0.6139], ["Hf", 0.3469, 0.4663, 0.6634], ["O", 0.1572, 0.636, 0.3931], ["Hf", 0.4858, 0.2711, 0.4118], ["N", 0.3001, 0.0846, 0.5605], ["Hf", 0.4733, 0.9463, 0.3664], ["O", 0.7362, 0.0328, 0.5466], ["Al", 0.2262, 0.3133, 0.8005], ["O", 0.5112, 0.9372, 0.6697], ["Hf", 0.5056, 0.0754, 0.7277], ["Hf", 0.3344, 0.6565, 0.5678], ["Hf", 0.1927, 0.9177, 0.6129], ["O", 0.972, 0.5888, 0.5368], ["N", 0.5512, 0.8229, 0.3299], ["O", 0.3407, 0.0574, 0.7717], ["O", 0.815, 0.8891, 0.3634], ["O", 0.5989, 0.2139, 0.544], ["O", 0.4355, 0.5182, 0.2641], ["N", 0.5889, 0.0959, 0.3114], ["O", 0.1028, 0.9155, 0.6894], ["O", 0.0801, 0.3319, 0.8007], ["Hf", 0.996, 0.9286, 0.4153], ["Hf", 0.7716, 0.3733, 0.7138], ["O", 0.3554, 0.524, 0.5126], ["O", 0.6453, 0.427, 0.4576], ["O", 0.2648, 0.0581, 0.2216], ["N", 0.8711, 0.2202, 0.3242], ["O", 0.6658, 0.3701, 0.3538], ["O", 0.6117, 0.425, 0.6845], ["Al", 0.3044, 0.0649, 0.4835], ["N", 0.192, 0.4164, 0.3522], ["O", 0.0505, 0.7899, 0.2463], ["O", 0.425, 0.8696, 0.7688], ["N", 0.3986, 0.37, 0.5951], ["O", 0.7594, 0.6131, 0.286], ["Hf", 0.1779, 0.227, 0.3293], ["O", 0.587, 0.9211, 0.435], ["O", 0.9038, 0.4905, 0.4333], ["N", 0.8944, 0.5696, 0.664], ["Hf", 0.9202, 0.1742, 0.5042], ["N", 0.3187, 0.3384, 0.7323], ["N", 0.1835, 0.4738, 0.6222], ["O", 0.0607, 0.846, 0.8063], ["O", 0.15, 0.6946, 0.7228], ["Al", 0.2147, 0.9944, 0.8283], ["O", 0.8813, 0.7135, 0.4583], ["O", 0.9296, 0.5014, 0.3191], ["O", 0.958, 0.3705, 0.6929], ["O", 0.8239, 0.0435, 0.6502], ["N", 0.0047, 0.0536, 0.2858], ["Hf", 0.5856, 0.0457, 0.4986], ["O", 0.239, 0.6512, 0.2729], ["N", 0.4634, 0.6838, 0.6379], ["O", 0.2996, 0.9396, 0.8756], ["Hf", 0.9933, 0.3891, 0.3709], ["Hf", 0.5158, 0.2609, 0.6111], ["Hf", 0.7407, 0.3008, 0.2918], ["O", 0.8298, 0.7605, 0.7066], ["H", 0.8068, 0.9279, 0.2023], ["H", 0.0242, 0.0788, 0.2435], ["H", 0.6584, 0.799, 0.2265], ["H", 0.1861, 0.962, 0.2228], ["H", 0.8706, 0.4998, 0.8216], ["H", 0.4247, 0.5118, 0.8577], ["H", 0.6013, 0.8408, 0.8878], ["H", 0.2802, 0.51, 0.859]]}, "definitions": "The barrier for holes is the channel's valence edge less the insulator's, and that for electrons is the insulator's conduction edge less the channel's. By our own rule, the glass's valence edge passes over one filled level for every 20 anions, which in oxides usually puts it 0.2 to 0.7 eV under the highest, and with nitrogen can put it further. Its conduction edge passes over up to as many empty levels that are spread over fewer than ten atoms.", "run_times": ["r²SCAN and HSE06 on the channel in our DFT code, 2 runs (3 to 12 atoms): 8 to 30 s each on 16 vCPUs (AMD EPYC, Intel Xeon).", "melt, quench and vibrations of the glass with PET-MAD, 6 runs (105 atoms): 884 to 3,028 s each on 4 vCPUs (AMD EPYC, Intel Xeon).", "r²SCAN relaxation of the glass in our DFT code, 6 runs (105 atoms): 165 to 512 s each on 16 vCPUs (AMD EPYC, Intel Xeon).", "levels of the glass in our DFT code, once with HSE06 and twice with dielectric-dependent PBE0, 6 runs (105 atoms): 536 to 952 s each on 16 vCPUs (AMD EPYC, Intel Xeon).", "melt and quench of the film with PET-MAD, 16 runs (122 atoms): 1,009 to 1,799 s each on 4 vCPUs (AMD EPYC, Intel Xeon).", "relaxation of the sheet on the film with PET-MAD and D3, 16 runs (158 atoms): 444 to 797 s each on 4 vCPUs (AMD EPYC).", "r²SCAN+rVV10 relaxation of the stack in our DFT code, 16 runs (158 atoms): 113 to 190 s each on 16 vCPUs (AMD EPYC, Intel Xeon)."]}